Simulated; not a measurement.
{"formula": "La8Au2Si", "space_group": "C2/m", "property": "plasma frequency and Fermi velocity", "method": {"name": "r²SCAN", "program": "The DFT code and BoltzTraP2 26.3.1", "known_error": "In our tests on 28 metals, its plasma frequencies missed the measured ones by 13% in the median and were mostly too high, most of all in the magnets Fe and FeSn, at 1.7 and 2.6 times the measured."}, "notes": ["BoltzTraP2 interpolated the bands from 3852 irreducible k-points. The sums over the Fermi surface are at 300 K, without spin–orbit coupling. The plasma frequency is Drude's, unscreened. All electrons are taken to have one mean free path λ, which isn't calculated. Correlations that make electrons heavier are left out."], "structure": {"cell": {"a": 19.334, "b": 5.235, "c": 7.175, "beta": 110.25}, "sites": [["La", "4i", 0.0875, 0, 0.4637], ["La", "4i", 0.1705, 0, 1.0027], ["La", "4i", 0.2998, 0, 0.6506], ["La", "4i", 0.4831, 0, 0.2166], ["Au", "4i", 0.3308, 0, 0.2627], ["Si", "2a", 0, 0, 0]], "relaxed_in": "r²SCAN", "starting_structure": "a calculated one from the Alexandria database"}, "values": {"plasma_frequency_eV": 2.38, "rms_fermi_velocity_1e5_m_per_s": 2.69, "resistivity_times_mean_free_path_1e-16_ohm_m2": 25.3, "lowest_plasma_frequency_eV": 2.15, "highest_plasma_frequency_eV": 2.5, "resistivity_times_mean_free_path_along_best_axis_1e-16_ohm_m2": 23.3, "resistivity_times_mean_free_path_along_worst_axis_1e-16_ohm_m2": 30.2}, "ground_state": {"method": "r²SCAN", "program": "dft", "energy_above_hull_meV_per_atom": 41, "magnetic_order": "none"}, "notes_on_the_results": {"notes": ["The plasma frequency is 2.50 eV at 5° from a, 2.46 along b and 2.15 at 5° from the normal to the ab plane, with a root mean square of 2.38. On their own k-mesh, these sums have 0.92 states per eV and atom at the Fermi level.", "The resistivity times λ is 23.3 × 10⁻¹⁶ Ω m² along b, 23.4 at 8° from a and 30.2 at 8° from the normal to the ab plane, with a harmonic mean of 25.3."]}, "run_times": {"this_property": ["r²SCAN single point with band energies, 11 runs (11 atoms, 144 k-points): from 16 s (bands at 70 k-points) to 82 s (bands at 1,284 k-points) on 16 vCPUs, summing to 10 min.", "BoltzTraP2, band interpolation and Boltzmann transport, 4 runs (11 atoms): from 2 s (8 bands, 70 irreducible k-points) to 8 s (9 bands, 1,403 irreducible k-points) on 4 vCPUs (Intel Xeon), summing to 16 s.", "BoltzTraP2, band interpolation and Boltzmann transport (11 atoms, 9 bands, 3,852 irreducible k-points): 36 s on 32 vCPUs (AMD EPYC).", "Together these used 3.0 vCPU-hours."]}}